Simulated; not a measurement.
{"formula": "La4FeSb2S10", "space_group": "Pbcm", "property": "a calculation that gave no result", "of": "the band gap in LAK, TASK, mTASK or HLE17, semilocal stand-ins for a hybrid", "method": {"name": "a meta-GGA made for gaps, starting from the crystal as relaxed in HSE06", "program": "VASP 6.6.1", "settings": {"functional": "TASK"}, "in_general": "Each meta-GGA is self-consistent on the ground state's structure and magnetic order, without spin–orbit coupling. Against measured gaps, our mean signed errors for s–p semiconductors and for insulators over 4.5 eV were: TASK +0.1 and −0.5 eV, mTASK +0.4 and +0.5, LAK −0.2 and −2.4, HLE17 −0.3 and −1.7, and r²SCAN −0.6 and −2.5. All were low for oxides with empty d shells, and TASK averaged −0.7 in oxides and fluorides. VASP gives the levels, and our own scripts find the band edges. Any check in GPAW calls Libxc through a wrapper of our own for LAK and HLE17, and makes some of its PAW files afresh."}, "notes": ["Its times may leave out other runs that it had begun."], "structure": {"cell": {"a": 15.04, "b": 7.639, "c": 13.383}, "sites": [["La", "4c", 0.1235, 0.25, 0], ["La", "4c", 0.6263, 0.25, 0], ["La", "4d", 0.1902, 0.621, 0.25], ["La", "4d", 0.4371, 0.3767, 0.25], ["Fe", "4c", 0.3765, 0.25, 0], ["Sb", "4d", 0.0371, 0.9573, 0.25], ["Sb", "4d", 0.285, 0.0471, 0.25], ["S", "4d", 0.1256, 0.2364, 0.25], ["S", "4d", 0.3734, 0.7619, 0.25], ["S", "8e", 0.0438, 0.5743, 0.1055], ["S", "8e", 0.2092, 0.5848, 0.6058], ["S", "8e", 0.2903, 0.0741, 0.6024], ["S", "8e", 0.4656, 0.0864, 0.1054]], "relaxed_in": "HSE06", "starting_structure": "a measured one from the Crystallography Open Database"}, "notes_on_the_results": {"notes": ["It was stopped before it finished."]}, "run_times": {"this_calculation": ["VASP, TASK ground state and band-edge search, including its r²SCAN start, unfinished (68 atoms, 12 k-points, spin-polarised): 13 h on 60 vCPUs (Intel Xeon)."]}}